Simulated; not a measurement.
{"formula": "Pd0.75Ni0.25Te2", "space_group": "P-3m1", "property": "random alloy", "of": {"alloy": "Pd1-xNixTe2", "x": 0.25}, "method": {"name": "r²SCAN+rVV10 on a special quasirandom cell of 60 atoms, at 0 K and without the entropy of mixing", "program": "The DFT code, and icet 4.0 for the arrangement", "known_error": "We have no test on such alloys, and in our tests on eight alloys of two metals, the mixing energy missed the measured or fitted one by 17 meV per atom on average, and by 48 in Cu–Au."}, "notes": ["Neither end member was found to have moments, and the cell was calculated without spin.", "The distances are means over each shared site's 6 nearest atoms."], "structure": {"cell": {"a": 4.002, "c": 5.208}, "sites": [[{"Pd": 0.75, "Ni": 0.25}, "1a", 0, 0, 0], ["Te", "2d", "1/3", "2/3", 0.2598]], "relaxed_in": "r²SCAN+rVV10", "starting_structure": "one between the relaxed PdTe2 and NiTe2, both begun in the structure of PdTe2, which is a measured one from the Crystallography Open Database"}, "values": {"mixing_energy_meV_per_atom": 4.0, "interaction_parameter_eV_per_shared_site": 0.064, "formation_energy_eV_per_atom": -0.319, "density_g_per_cm3": 8.04, "volume_Å3_per_atom": 24.08, "volume_above_vegards_law_percent": 0.3, "mean_nearest_neighbour_distances_Å": {"Pd–Te": 2.71, "Ni–Te": 2.59}}, "ground_state": {"method": "r²SCAN+rVV10", "program": "dft", "energy_above_hull_meV_per_atom": 4}, "notes_on_the_results": {"notes": ["The mixing energy takes the end members on the cell's own k-points, and would be 3.5 meV per atom with them on their usual meshes. In our tests on small cells of metals, the k-points left errors of up to 4 meV per atom in the mixing energy.", "The structure is the supercell's average, in PdTe2's symmetry, and the atoms lie up to 0.15 Å from its sites. A learned potential took the relaxation's first steps, and DFT finished it.", "The formation energy is relative to fcc Pd (ferromagnetic in r²SCAN+rVV10, unlike the real metal; the moments lower that metal by about 10 meV per Pd atom), ferromagnetic fcc Ni and trigonal Te.", "Another structure of this formula, one from Alexandria in space group C2/m, lies 2 meV per atom above the crystal, which counts as a tie, and has nearly the same volume."]}, "run_times": {"this_property": ["r²SCAN+rVV10 single point, 8 runs: from 5 s (3 atoms, 525 k-points, light settings) to 8 s (6 atoms, 243 k-points, spin-polarised, light settings) on 4 vCPUs (AMD EPYC), summing to 52 s.", "r²SCAN+rVV10 single point, 2 runs (6 atoms, 288 k-points, spin-polarised, light settings): 8 to 9 s each on 16 vCPUs (AMD EPYC).", "r²SCAN+rVV10 relaxation (3 atoms, 486 k-points, 6 steps): 8 s on 4 vCPUs (AMD EPYC).", "r²SCAN+rVV10 relaxation (3 atoms, 3,328 k-points, 5 steps): 14 s on 16 vCPUs (AMD EPYC).", "r²SCAN+rVV10 single point with band energies (3 atoms, 800 k-points, bands at 359 k-points): 10 s on 4 vCPUs (AMD EPYC).", "r²SCAN+rVV10 single point with density of states (3 atoms, 2,112 k-points): 12 s on 4 vCPUs (AMD EPYC).", "r²SCAN+rVV10+SOC single point with density of states (3 atoms, 2,112 k-points): 15 s on 16 vCPUs (AMD EPYC).", "The learned potential PET-OMat, first guess at the structure, which DFT may not use (3 atoms): 6 s on 4 vCPUs (AMD EPYC).", "r²SCAN+rVV10 single point, 7 runs: from 4 s (3 atoms, 144 k-points, spin-polarised) to 9 s (3 atoms, 486 k-points, spin-polarised, light settings) on 4 vCPUs (Intel Xeon), summing to 43 s.", "r²SCAN+rVV10 single point, 5 runs: from 6 s (6 atoms, 288 k-points, spin-polarised, light settings) to 4.7 min (60 atoms, 80 k-points) on 16 vCPUs, summing to 5.3 min.", "r²SCAN+rVV10 relaxation (3 atoms, 700 k-points, 6 steps): 7 s on 4 vCPUs (Intel Xeon).", "r²SCAN+rVV10 relaxation, 4 runs: from 18 s (3 atoms, 3,757 k-points, 6 steps) to 5.3 min (60 atoms, 36 k-points, 5 steps) on 16 vCPUs (Intel Xeon), summing to 6.6 min.", "r²SCAN+rVV10 single point with band energies (3 atoms, 800 k-points, bands at 406 k-points): 10 s on 4 vCPUs (Intel Xeon).", "The learned potential PET-MAD, relaxations of the shaken end members, with the choice of their supercell (60 atoms): 26 s on 4 vCPUs (AMD EPYC).", "icet and the learned potential PET-MAD, search for a special quasirandom structure, and its relaxation to start DFT from (60 atoms): 25 s on 4 vCPUs (AMD EPYC).", "Together these used 3.6 vCPU-hours.", "Of these, the runs added for a random alloy's supercell (methods run: r²SCAN+rVV10, a learned potential) used 3.5 vCPU-hours.", "A calculation may also rest on runs that weren't added for it.", "Its runs, timed or not, include those on its pure end members."]}}